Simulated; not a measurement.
{"formula": "GdF3", "space_group": "Pnma", "property": "band gap", "method": {"name": "HSE06, without phonons or spin–orbit coupling", "program": "dft"}, "notes": ["The least direct gap is taken within one spin.", "HSE06 with spin–orbit coupling isn't set up here for magnets.", "The remaining notes are on the crystal's structure and ground state.", "r²SCAN can choose the wrong magnetic order, or give one to a crystal that really has none."], "caution": "The crystal's structure or ground state is in some doubt; see the notes after the results.", "values": {"band_gap_eV": 9.69, "gap_type": "between opposite spins", "valence_top_at": "Γ", "conduction_bottom_at": "Γ", "least_direct_gap_eV": 9.71, "least_direct_gap_at": "Γ", "band_gap_with_spin_orbit_eV": null}, "measured": ["Measured on GdF3 (Pnma): band gap 11.0 eV (film)."], "structure": {"cell": {"a": 6.561, "b": 6.982, "c": 4.387}, "sites": [["Gd", "4c", 0.1314, 0.25, 0.0647], ["F", "4c", 0.4798, 0.25, 0.9199], ["F", "8d", 0.1653, 0.564, 0.8878]], "relaxed_in": "r²SCAN", "starting_structure": "a calculated one from the Open Quantum Materials Database"}, "ground_state": {"method": "r²SCAN", "program": "dft", "energy_above_hull_meV_per_atom": 0, "band_gap_eV": 6.29, "magnetic_order": "ferromagnetic", "kind_of_order_is_decided_in_this_method": false}, "notes_on_the_results": {"notes": ["The valence top is in the majority spin, and the conduction bottom in the other.", "The remaining notes are on the crystal's structure and ground state.", "The magnetic order is undecided, since the lowest states are too close to rank with confidence.", "The gap depends on the order: in r²SCAN and on the same k-points, another state, with opposed spins and no net moment, has a gap that is 0.13 eV wider."], "on_the_method": {"known_error": "In our tests on 19 halides to which it gave over 6 eV, HSE06 was 2 eV narrower than the measured gap on average."}}, "run_times": {"this_property": ["HSE06 single point with band energies (16 atoms, 45 k-points, bands at 10 k-points, spin-polarised): 44 s on 16 vCPUs (AMD EPYC)."]}}